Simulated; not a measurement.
{"formula": "NaCe(CO3)2", "space_group": "Pmc2_1", "property": "refractive index and optical absorption", "method": {"name": "r²SCAN+U by independent particles, moved to HSE06's gap, without excitons, local fields, phonons or spin–orbit coupling", "program": "dft", "known_error": "We have no test on magnets, and in our tests on 54 other crystals with direct gaps over 1.2 eV, it missed the refractive index measured below the gap by 3% on average."}, "notes": ["Spin–orbit coupling, which is left out, splits a partly filled f shell, and may change the gap and this spectrum markedly.", "The onsets share the error of HSE06's gap. We have no test on such magnets, and in our tests on 44 magnetic insulators of 3d metals HSE06 missed the measured gap by 0.7 eV on average.", "Coordinates of k are in the reciprocal axes of the conventional cell.", "The remaining notes are on the crystal's structure and ground state.", "In our tests on UO₂, CeO₂ and CeF₃, the gap in r²SCAN+U was about 1 to 3 eV too narrow (against the measured gaps in Chen and Kaltsoyannis, J. Phys. Chem. C 126, 11426, 2022; Lukens et al., Chemical Science, 2023; and Itoh et al., Journal of Luminescence, 2009).", "r²SCAN+U can choose the wrong magnetic order, or give one to a crystal that really has none."], "caution": "The crystal's structure or ground state is in some doubt; see the notes after the results.", "values": {"refractive_index_at_long_wavelengths": 1.65, "electronic_permittivity": 2.73, "refractive_index_at_589_nm": 1.67, "refractive_index_at_589_nm_by_polarisation": {"along a": 1.71, "along b": 1.69, "along c": 1.59}, "birefringence_at_long_wavelengths": 0.119, "birefringence_at_589_nm": 0.123, "abbe_number": 71, "onset_of_direct_absorption_at_1_per_μm_eV": 4.76, "onset_above_band_gap_eV": 0.08, "onset_of_direct_absorption_at_10_per_μm_eV": 7.67, "direct_absorption_at_589_nm_per_μm": 0, "efficiency_of_an_ideal_solar_cell_0.5_μm_thick_by_direct_absorption_percent": 0.0}, "structure": {"cell": {"a": 5.15, "b": 6.409, "c": 7.125}, "sites": [["Na", "2a", 0, 0.0226, 0], ["Ce", "2b", 0.5, 0.3645, 0.2964], ["C", "2a", 0, 0.4677, 0.9689], ["C", "2b", 0.5, 0.0865, 0.7161], ["O", "2a", 0, 0.3553, 0.3853], ["O", "2b", 0.5, 0.2688, 0.6386], ["O", "4c", 0.2185, 0.3788, 0.0052], ["O", "4c", 0.2876, 0.009, 0.2528]], "relaxed_in": "r²SCAN+U (U = 1 eV on Ce)", "starting_structure": "a calculated one from the Materials Project"}, "ground_state": {"method": "r²SCAN+U", "program": "dft", "energy_above_hull_meV_per_atom": 0, "magnetic_order": "ferromagnetic", "kind_of_order_is_decided_in_this_method": false}, "notes_on_the_results": {"notes": ["Every transition is moved up by 2.73 eV, which makes the least direct gap 4.69 eV, as in HSE06. That is also its band gap, to within 0.02 eV.", "The transition across r²SCAN+U's least direct gap, at the zone-boundary point k = (0, 0.5, 0), is forbidden or nearly so: its Kane energy 2|p|²/m is under 0.01 eV. No transition at that point up to 3.0 eV higher has a mean Kane energy of 1 eV.", "The polarisations' onsets lie close together: their spread, from where one reaches 1 per μm to where all do, is 0.03 eV.", "Up to 12 eV, the mean ε₂, smoothed by 0.1 eV, has peaks of 0.82 at 8.3 eV and 5.1 at 10.6 eV.", "The shift exceeds the gap that it corrects, so the strength of the absorption near the edge is uncertain. Where that absorption is strong, the index is uncertain too, even at long wavelengths. In a magnet one shift for all transitions is crude, and those within an ion's own shell, which colour many such crystals, are missing. Local fields, which are strong in a molecule or a molecular ion, would lower the index most along its bonds, and can halve the birefringence, though they hardly changed a carbonate's. r²SCAN+U misplaces the f levels of Ce, so the transitions from or to them are unreliable.", "The remaining notes are on the crystal's structure and ground state.", "The magnetic order is undecided, since the lowest states are too close to rank with confidence.", "The gap depends on the order: in r²SCAN+U and on the same k-points, another state, with opposed spins and no net moment, has a gap that is 0.06 eV wider."]}, "run_times": {"this_property": ["HSE06 single point with band energies (20 atoms, 36 k-points, bands at 6 k-points, spin-polarised): 3.4 min on 16 vCPUs (AMD EPYC).", "r²SCAN+U single point with independent-particle optics, 2 runs (20 atoms, 160 k-points, spin-polarised): 42 s (1 k-point for the optics, 52 empty bands) and 5.3 min (78 empty bands, k·p interpolation between the k-points) on 16 vCPUs (AMD EPYC).", "Together these used 2.5 vCPU-hours."]}}